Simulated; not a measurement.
{"material": "Cmcm TiSi₂(021) on P6/mmm TaB₂(10-11)", "family": "joints between two conductors", "design": {"substrate": "TaB2", "film": "TiSi2 Cmcm", "fit": 1}, "method": "One abrupt interface between two stoichiometric slabs in vacuum, at 0 K, with the film strained to the substrate. Indices are on the axes of each space group's standard setting. Each crystal was relaxed beforehand in r²SCAN+rVV10 in VASP. The learned potential PET-MAD ranked its faces and endings, and with D3 chose the arrangement, and but for magnetic metals and some other magnets set the film's thinning and inner displacements and each slab's far face, which DFT holds as they are. r²SCAN+rVV10 in our DFT code (PAW, 480 eV, dipole correction) relaxed up to 6 Å on each side of the interface, and the same atoms of each slab alone, for up to three pairs of endings. The values are those of the pair with the highest work of separation less the cost of its two cuts, which is the potential's less what the bare slabs gain in DFT.", "check_against_measurements": {"summary": "The works were compared with published values for 30 pairs. The 6 pairs of solid elements, whose values rest on estimated surface energies, were 0.27 J/m² off (root mean square), but the 24 of a metal on a carbide, nitride or boride, mostly measured as liquid drops and then raised by 28% (the median by which the solid metals' calculated surface energies exceed their liquids' measured surface tensions), were 1.3 J/m² too high on average, and their differences hardly beat predicting none (1.15 against 1.26 J/m²). The work functions of 41 faces, nearly all of elements, were 0.31 eV off, and 0.11 eV too low on average. Works between other compounds, and the distance, are unchecked. About a fifth of the library was added after this comparison: most of its magnets, ordered alloys and semimetals, every crystal of over 24 atoms, and those with Pr, Nd or a noble gas.", "properties": {"work of separation": {"bar": "missed, with an error in a change of 1.18 J/m², against a bar of 0.45 and 1.44 for predicting no change", "least_change_taken_as_resolved": "1.45 J/m²"}, "contact potential": {"bar": "missed, with an error in a change of 0.41 eV, against a bar of 0.30 and 0.82 for predicting no change", "least_change_taken_as_resolved": "0.45 eV"}}}, "warnings": ["Nothing tests how far the two crystals would react in time, or whether this interface could be grown. Other faces, endings or oxygen contents can give very different values."], "substrate": {"formula": "TaB2", "space_group": "P6/mmm", "lattice_lengths_A": [3.082, 3.082, 3.31], "face": "(10-11)", "cells_in_the_ending": 1, "outer_planes_before_relaxing": "B, Ta at 0.3 Å, B at 0.7 Å, B at 2.1 Å", "on_the_relaxed_bare_face": "each element's outermost atom lies at a depth of 0.0 Å for B and 0.4 Å for Ta", "bare_work_function_eV": 4.5}, "film": {"formula": "TiSi2", "space_group": "Cmcm", "lattice_lengths_A": [3.522, 13.501, 3.563], "face": "(021)", "cells_in_the_ending": 1, "outer_planes_before_relaxing": "Si, Si at 0.4 Å, Ti₂ at 1.2 Å, Si at 1.9 Å", "on_the_relaxed_bare_face": "each element's outermost atom lies at a depth of 0.0 Å for Si and 1.0 Å for Ti", "note": "The lattice lengths are the unstrained crystal's, and the bare levels the strained film's.", "bare_work_function_eV": 4.85}, "fit": "3 cells of TiSi₂(021) on 6 of TaB₂(10-11), with [3-12] along [2-1-1-3], in 78.6 Å² and 180 atoms; the film is strained by +0.1% and −2.6% in the plane and +0.6% along its normal", "values": {"work_of_separation_J_per_m2": 2.35, "shortest_distance_across_A": 1.98, "contact_potential_eV": 0.34}, "standard_errors": {}, "definitions": {"work_of_separation_J_per_m2": "The energy to part the interface into two relaxed slabs, with the film still strained.", "shortest_distance_across_A": "The shortest distance between an atom of the substrate and one of the film.", "contact_potential_eV": "The film's work function less the substrate's, on the bare faces that join."}, "search": ["the learned potential PET-MAD, with D3's dispersion, relaxed 32 placings, and has a work of separation of 3.05 J/m² for this one", "TaB₂ ends, before relaxing and in one cell of its face, in B, Ta at 0.3 Å, B at 0.7 Å, B at 2.1 Å", "TiSi₂ ends, before relaxing and in one cell of its face, in Si, Si at 0.4 Å, Ti₂ at 1.2 Å, Si at 1.9 Å"], "other_endings": [], "bonding": "shortest distance across 1.98 Å (Si–B, the film's atom first); contacts within 1.17 times their covalent radii and 0.7 Å of both atoms' shortest: Si–B 5.1 per nm² at 1.98–2.16 Å, Si–Ta 7.6 per nm² at 2.48–2.87 Å, Ti–B 2.5 per nm² at 2.63 Å, Ti–Ta 5.1 per nm² at 3.30–3.37 Å", "structure": {"cell_A": [[-3.082, -8.505, 0.0], [9.246, 0.0, 0.0], [0.0, 0.0, 38.4]], "symbols": "B Ta B B Ta B B Ta B B Ta B B Ta B B Ta B B Ta B B Ta B B Ta B B Ta B B Ta B B Ta B B Ta B B Ta B B Ta B B Ta B B Ta B B Ta B B Ta B B Ta B B Ta B B Ta B B Ta B B Ta B B Ta B B Ta B B Ta B B Ta B B Ta B B Ta B B Ta B B Ta B B Ta B B Ta B B Ta B B Ta B Si Si Ti Ti Si Si Si Si Ti Ti Si Si Si Si Ti Ti Si Si Si Si Ti Ti Si Si Si Si Ti Ti Si Si Si Si Ti Ti Si Si Si Si Ti Ti Si Si Si Si Ti Ti Si Si Si Si Ti Ti Si Si Si Si Ti Ti Si Si Si Si Ti Ti Si Si Si Si Ti Ti Si Si", "substrate_atoms": 108, "positions_from_the_learned_potential_A": [[7.71, -2.41, 7.14], [0.0, -4.19, 7.55], [0.0, -1.76, 7.41], [0.0, -0.67, 9.18], [7.71, -2.48, 9.54], [7.71, -0.07, 9.86], [0.0, -3.18, 11.25], [0.0, -0.77, 11.59], [7.7, -2.62, 11.94], [7.7, -1.5, 13.33], [-0.0, -3.35, 13.66], [0.0, -0.94, 14.01], [7.71, -4.07, 15.4], [7.7, -1.64, 15.71], [-0.0, -3.51, 16.07], [-0.01, -2.38, 17.45], [-1.48, -4.24, 17.83], [7.68, -1.9, 18.1], [1.54, -2.41, 7.14], [3.08, -4.19, 7.55], [3.08, -1.76, 7.41], [3.08, -0.67, 9.18], [1.54, -2.48, 9.54], [1.54, -0.07, 9.86], [3.08, -3.18, 11.25], [3.08, -0.77, 11.59], [1.54, -2.62, 11.94], [1.54, -1.5, 13.33], [3.08, -3.35, 13.66], [3.08, -0.95, 14.01], [1.55, -4.07, 15.38], [1.53, -1.67, 15.75], [3.08, -3.48, 16.1], [3.05, -2.38, 17.59], [1.54, -4.28, 17.73], [1.49, -1.84, 18.29], [6.17, -6.67, 7.14], [-1.54, -8.45, 7.55], [-1.54, -6.01, 7.41], [-1.54, -4.92, 9.18], [6.17, -6.73, 9.54], [6.16, -4.33, 9.86], [-1.54, -7.43, 11.25], [-1.54, -5.02, 11.59], [6.16, -6.87, 11.94], [6.16, -5.76, 13.33], [-1.54, -7.6, 13.66], [-1.54, -5.2, 14.02], [6.16, -8.32, 15.39], [6.17, -5.91, 15.78], [-1.55, -7.75, 16.08], [-1.53, -6.68, 17.56], [6.14, -8.47, 17.75], [6.19, -6.1, 18.24], [4.62, -2.41, 7.14], [6.17, -4.19, 7.55], [6.17, -1.76, 7.41], [6.17, -0.67, 9.18], [4.62, -2.48, 9.54], [4.62, -0.07, 9.86], [6.16, -3.18, 11.25], [6.16, -0.77, 11.59], [4.62, -2.62, 11.94], [4.62, -1.5, 13.33], [6.16, -3.35, 13.66], [6.16, -0.94, 14.01], [4.62, -4.06, 15.41], [4.62, -1.66, 15.73], [6.17, -3.5, 16.09], [6.16, -2.37, 17.46], [4.63, -4.16, 17.77], [4.64, -1.78, 18.14], [0.0, -6.67, 7.14], [1.54, -8.45, 7.55], [1.54, -6.01, 7.41], [1.54, -4.92, 9.18], [0.0, -6.73, 9.54], [0.0, -4.33, 9.86], [1.54, -7.43, 11.25], [1.54, -5.02, 11.59], [0.0, -6.87, 11.94], [-0.0, -5.76, 13.33], [1.54, -7.6, 13.66], [1.54, -5.2, 14.02], [-0.01, -8.33, 15.37], [-0.01, -5.93, 15.75], [1.54, -7.76, 16.06], [1.53, -6.64, 17.44], [3.06, -0.0, 17.72], [0.01, -6.16, 18.29], [3.08, -6.67, 7.14], [4.62, -8.45, 7.55], [4.62, -6.01, 7.41], [4.62, -4.92, 9.18], [3.08, -6.73, 9.54], [3.08, -4.33, 9.86], [4.62, -7.43, 11.25], [4.62, -5.02, 11.59], [3.08, -6.87, 11.94], [3.08, -5.76, 13.33], [4.63, -7.61, 13.67], [4.63, -5.2, 14.03], [3.08, -8.31, 15.39], [3.1, -5.92, 15.76], [4.63, -7.74, 16.1], [4.65, -6.59, 17.56], [3.08, -8.4, 17.75], [3.17, -5.96, 18.16], [5.65, -6.18, 31.26], [-0.78, -4.28, 30.9], [3.32, -5.68, 30.21], [5.91, -3.88, 29.96], [8.02, -2.44, 29.37], [5.46, -6.32, 28.94], [7.29, -5.07, 28.15], [2.56, -6.2, 27.74], [4.63, -4.76, 27.07], [7.3, -2.94, 26.8], [4.24, -7.17, 26.17], [6.75, -5.43, 25.82], [-0.68, -4.19, 24.96], [3.87, -5.28, 24.62], [5.96, -3.86, 23.95], [-0.61, -2.0, 23.69], [5.52, -6.27, 23.05], [-1.14, -4.45, 22.68], [2.73, -6.19, 21.76], [5.16, -4.45, 21.47], [7.33, -2.92, 20.86], [4.71, -6.73, 20.07], [6.81, -5.27, 20.01], [0.31, -3.13, 19.57], [1.54, -0.51, 31.26], [1.27, -7.11, 30.9], [8.45, -0.01, 30.21], [-1.28, -6.71, 29.96], [0.83, -5.28, 29.37], [1.35, -0.65, 28.94], [0.1, -7.9, 28.15], [7.7, -0.53, 27.74], [-2.56, -7.6, 27.07], [0.1, -5.77, 26.8], [0.13, -1.5, 26.17], [-0.44, -8.26, 25.82], [1.38, -7.02, 24.96], [5.95, -8.12, 24.63], [-1.25, -6.65, 23.94], [1.44, -4.88, 23.65], [1.49, -0.56, 23.05], [0.86, -7.34, 22.61], [7.92, -0.29, 21.93], [-2.0, -7.11, 21.47], [0.05, -5.52, 20.76], [0.79, -0.97, 20.62], [-0.21, -8.01, 20.19], [1.9, -6.59, 19.53], [3.6, -3.35, 31.26], [6.41, -1.44, 30.9], [1.26, -2.85, 30.21], [3.86, -1.04, 29.96], [2.88, -8.11, 29.37], [3.4, -3.48, 28.94], [5.24, -2.23, 28.15], [0.51, -3.37, 27.74], [2.58, -1.93, 27.07], [5.24, -0.1, 26.8], [2.18, -4.34, 26.17], [4.7, -2.59, 25.82], [6.51, -1.35, 24.96], [1.84, -2.44, 24.61], [3.92, -1.03, 23.95], [3.46, -7.69, 23.72], [3.49, -3.43, 23.02], [6.08, -1.67, 22.68], [0.72, -3.19, 21.88], [3.2, -1.57, 21.46], [5.33, -0.21, 20.82], [2.72, -4.05, 20.51], [4.85, -2.62, 20.0], [7.64, -0.73, 19.69]], "relaxed_positions_A": [[7.71, -2.41, 7.14], [0.0, -4.19, 7.55], [0.0, -1.76, 7.41], [0.0, -0.67, 9.18], [7.71, -2.48, 9.54], [7.71, -0.07, 9.86], [0.0, -3.18, 11.25], [0.0, -0.77, 11.59], [7.7, -2.62, 11.94], [7.7, -1.5, 13.33], [-0.01, -3.35, 13.66], [0.01, -0.94, 14.02], [7.7, -4.07, 15.42], [7.7, -1.63, 15.69], [-0.01, -3.51, 16.09], [-0.01, -2.37, 17.45], [-1.49, -4.23, 17.87], [7.69, -1.86, 18.05], [1.54, -2.41, 7.14], [3.08, -4.19, 7.55], [3.08, -1.76, 7.41], [3.08, -0.67, 9.18], [1.54, -2.48, 9.54], [1.54, -0.07, 9.86], [3.08, -3.18, 11.25], [3.08, -0.77, 11.59], [1.54, -2.62, 11.94], [1.54, -1.5, 13.33], [3.08, -3.34, 13.66], [3.08, -0.93, 14.01], [1.54, -4.06, 15.37], [1.54, -1.68, 15.73], [3.09, -3.49, 16.1], [3.06, -2.36, 17.63], [1.55, -4.22, 17.69], [1.48, -1.85, 18.26], [6.17, -6.67, 7.14], [-1.54, -8.45, 7.55], [-1.54, -6.01, 7.41], [-1.54, -4.92, 9.18], [6.17, -6.73, 9.54], [6.16, -4.33, 9.86], [-1.54, -7.43, 11.25], [-1.54, -5.02, 11.59], [6.16, -6.87, 11.94], [6.16, -5.76, 13.33], [-1.55, -7.59, 13.65], [-1.54, -5.19, 14.03], [6.15, -8.31, 15.42], [6.16, -5.92, 15.8], [-1.55, -7.76, 16.11], [-1.53, -6.67, 17.6], [6.15, -8.48, 17.79], [6.2, -6.09, 18.34], [4.62, -2.41, 7.14], [6.17, -4.19, 7.55], [6.17, -1.76, 7.41], [6.17, -0.67, 9.18], [4.62, -2.48, 9.54], [4.62, -0.07, 9.86], [6.16, -3.18, 11.25], [6.16, -0.77, 11.59], [4.62, -2.62, 11.94], [4.62, -1.5, 13.33], [6.15, -3.35, 13.66], [6.16, -0.93, 14.02], [4.62, -4.05, 15.4], [4.62, -1.66, 15.73], [6.17, -3.51, 16.11], [6.16, -2.35, 17.49], [4.61, -4.13, 17.76], [4.63, -1.77, 18.18], [0.0, -6.67, 7.14], [1.54, -8.45, 7.55], [1.54, -6.01, 7.41], [1.54, -4.92, 9.18], [0.0, -6.73, 9.54], [0.0, -4.33, 9.86], [1.54, -7.43, 11.25], [1.54, -5.02, 11.59], [0.0, -6.87, 11.94], [0.0, -5.76, 13.33], [1.54, -7.6, 13.66], [1.55, -5.2, 14.02], [-0.01, -8.32, 15.38], [-0.01, -5.93, 15.74], [1.53, -7.76, 16.11], [1.52, -6.63, 17.53], [3.04, 0.0, 17.74], [0.01, -6.12, 18.19], [3.08, -6.67, 7.14], [4.62, -8.45, 7.55], [4.62, -6.01, 7.41], [4.62, -4.92, 9.18], [3.08, -6.73, 9.54], [3.08, -4.33, 9.86], [4.62, -7.43, 11.25], [4.62, -5.02, 11.59], [3.08, -6.87, 11.94], [3.08, -5.76, 13.33], [4.61, -7.6, 13.69], [4.63, -5.2, 14.03], [3.08, -8.31, 15.43], [3.08, -5.93, 15.77], [4.62, -7.74, 16.16], [4.66, -6.57, 17.66], [3.08, -8.42, 17.81], [3.14, -5.95, 18.26], [5.85, -6.39, 31.5], [-0.59, -4.49, 31.14], [3.51, -5.89, 30.46], [6.11, -4.09, 30.2], [8.22, -2.66, 29.61], [5.65, -6.53, 29.19], [7.48, -5.28, 28.39], [2.76, -6.41, 27.99], [4.83, -4.98, 27.31], [7.49, -3.15, 27.04], [4.43, -7.39, 26.41], [6.95, -5.64, 26.06], [-0.49, -4.4, 25.21], [4.08, -5.49, 24.82], [6.17, -4.06, 24.18], [-0.41, -2.21, 23.9], [5.76, -6.46, 23.22], [-0.95, -4.65, 22.91], [2.96, -6.34, 22.02], [5.4, -4.59, 21.63], [7.54, -3.09, 21.09], [5.03, -6.97, 20.51], [7.07, -5.41, 20.13], [0.48, -3.38, 19.77], [1.74, -0.72, 31.5], [1.46, -7.33, 31.14], [8.65, -0.22, 30.46], [-1.08, -6.93, 30.2], [1.02, -5.49, 29.61], [1.54, -0.86, 29.19], [0.29, -8.12, 28.39], [7.89, -0.74, 27.99], [-2.36, -7.81, 27.31], [0.3, -5.98, 27.04], [0.32, -1.72, 26.41], [-0.24, -8.47, 26.06], [1.57, -7.23, 25.21], [6.16, -8.32, 24.83], [-1.02, -6.86, 24.16], [1.63, -5.06, 23.88], [1.68, -0.76, 23.23], [1.11, -7.55, 22.87], [8.09, -0.57, 22.09], [-1.74, -7.3, 21.58], [0.3, -5.81, 21.11], [0.95, -1.16, 20.75], [0.03, -8.24, 20.27], [2.18, -6.76, 19.8], [3.79, -3.56, 31.5], [6.6, -1.66, 31.14], [1.46, -3.06, 30.46], [4.05, -1.26, 30.2], [3.08, -8.33, 29.61], [3.6, -3.7, 29.19], [5.43, -2.45, 28.39], [0.7, -3.58, 27.99], [2.77, -2.14, 27.31], [5.44, -0.31, 27.04], [2.37, -4.55, 26.41], [4.89, -2.8, 26.06], [6.71, -1.56, 25.21], [2.04, -2.65, 24.82], [4.12, -1.22, 24.16], [3.68, -7.89, 23.91], [3.7, -3.63, 23.22], [6.27, -1.88, 22.91], [0.91, -3.4, 22.06], [3.39, -1.76, 21.57], [5.54, -0.36, 21.09], [2.93, -4.27, 20.65], [5.03, -2.77, 20.05], [7.73, -0.89, 19.79]], "largest_force_eV_per_A": 0.03}, "run_times": ["structure search with the learned potential PET-MAD and D3 (180 atoms): 321 s on 16 vCPUs (AMD EPYC).", "r²SCAN+rVV10 relaxation of a slab in our DFT code, 3 runs (72 to 180 atoms): 56 to 758 s each on 16 vCPUs (Intel Xeon).", "r²SCAN+rVV10 single point of a slab in our DFT code, 3 runs (72 to 180 atoms): 60 to 286 s each on 16 vCPUs (Intel Xeon)."]}